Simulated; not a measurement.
{"formula": "GeSe2", "space_group": "Ibam", "property": "lattice thermal conductivity", "of": {"temperature_K": 600}, "method": {"name": "the phonons' Boltzmann equation by relaxation times, with three-phonon and isotope scattering, and wave-like tunnelling between branches, on forces from r²SCAN+rVV10", "program": "The DFT code and phono3py 4.13, with our own scripts for the force constants", "known_error": "In our tests near 300 K, some in PBEsol, crystals that were too anharmonic for this method or had imaginary modes came out at 0.3 to 4 times the measured value."}, "notes": ["Wavevectors q are in the reciprocal axes of the conventional cell.", "The remaining notes are on the crystal's structure and ground state.", "The gap in r²SCAN+rVV10 is typically 20 to 30% too narrow, by our tests."], "caution": "Some of these results are doubtful; see the notes after them.", "values": {"conductivity_W_per_m_K": null}, "structure": {"cell": {"a": 6.254, "b": 9.082, "c": 6.135}, "sites": [["Ge", "4a", 0, 0, 0.25], ["Se", "8j", 0.2165, 0.1319, 0]], "relaxed_in": "r²SCAN+rVV10", "starting_structure": "a calculated one from the Alexandria database"}, "ground_state": {"method": "r²SCAN+rVV10", "program": "dft", "energy_above_hull_meV_per_atom": 40, "magnetic_order": "none"}, "notes_on_the_results": {"notes": ["The conductivity isn't settled, since the fitted force constants give imaginary phonons, among them one of 3i cm⁻¹ at q = (3/11, 0, 0) (in the Brillouin zone of Ibam), moving the atoms mostly along c, with 68% of its kinetic energy on Se and 32% on Ge, which may be the fit's error or a real instability.", "With the imaginary modes simply left out, phono3py gives 2.1 W/(m K) at 600 K, as a mean over directions, with principal values from 0.32 to 5.6. That is by relaxation times and tunnelling, and without four-phonon scattering. It may be far off, and counts as no value. In our test in DFT, five real crystals with modes of up to 110i cm⁻¹ came out at 0.3 to 1.9 times their measured conductivities.", "In its harmonic spectrum, by frozen waves, a mode at Γ or on the zone's boundary is too soft, beside the calculation's noise, to be sure of its frequency or that it's real.", "The remaining notes are on the crystal's structure and ground state.", "The crystal lies 40 meV per atom above another structure of this formula, one from the Materials Project in space group I-42d, whose strongest bonds, judged by their lengths, form a three-dimensional network."]}, "run_times": {"this_property": ["Drawing of randomly displaced supercells: 1 s on 4 vCPUs (Intel Xeon).", "r²SCAN+rVV10 single point, 88 runs: from 7 s (30 atoms, 9 k-points) to 23 s (30 atoms, 16 k-points) on 16 vCPUs, summing to 18 min.", "r²SCAN+rVV10 single point, 72 runs: from 15 s (18 atoms, 12 k-points) to 29 s (24 atoms, 9 k-points) on 4 vCPUs (AMD EPYC), summing to 27 min.", "r²SCAN DFPT permittivity and Born charges with their ground state (6 atoms, 5×5×5 k-mesh, further k-points of its own for the field's response): 16 s on 16 vCPUs (AMD EPYC).", "phono3py, harmonic phonons, after a fit of force constants to given forces (6 atoms, 2,178 q-points): 20 s on 16 vCPUs (Intel Xeon).", "phono3py, phonon Boltzmann transport by relaxation times with three-phonon scattering, after a fit of force constants to given forces (6 atoms, 2,178 q-points): 3.2 min on 16 vCPUs (Intel Xeon).", "Together these used 7.5 vCPU-hours."]}}